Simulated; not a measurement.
{"formula": "Ca4PbPo5", "space_group": "I4/mmm", "property": "relaxed structure and formation energy", "method": {"name": "r²SCAN+rVV10", "program": "dft", "known_error": "On compounds with a large volume per atom in our tests, it missed measured formation enthalpies by 0.06 eV per atom and volumes by 1.7% on average."}, "notes": ["A learned potential took the relaxation's first steps, and DFT finished it. No distortion of lower symmetry was looked for, except any that an order of spins or orbitals brings, so the crystal may be unstable against one.", "The values with spin–orbit coupling rest on a further run, with no atom moved. All the others leave it out. In our tests on four compounds of Pb, formation energies lay 0.12 eV per atom below measured enthalpies on average without the coupling, and 0.03 below with it.", "The hull is built from a list of measured and predicted phases of these elements, in the same method. Most of those were relaxed by a learned potential and then loosely by DFT, which in a few left the potential's cell as it was.", "Without spin–orbit coupling, which lowers free atoms of Tl, Pb, Bi and Po, the cohesive energy is too high.", "The density takes Po's mass number as 209.", "A label such as Ca1 counts that element's sites, in the structure's order.", "Our list of phases has no other structure of this formula, so none was compared.", "Nearly all the compounds of Po from which the hull is built are copies of like elements' compounds, so a missing competing phase is likelier than usual.", "Polonium has no stable isotope, so this crystal is radioactive.", "Its two gaps alone don't show whether spin–orbit coupling has inverted the bands.", "Without spin–orbit coupling, the gap in r²SCAN+rVV10 of a compound of Pb, Bi or Po can be far wider than the real one, as it is in PbTe and Bi₂Te₃.", "With spin–orbit coupling a gap in r²SCAN+rVV10 is usually too narrow, unless the bands are inverted, so it needn't be nearer the real one than the gap without."], "values": {"formation_energy_eV_per_atom": -1.365, "energy_above_hull_meV_per_atom": 8, "cohesive_energy_eV_per_atom": 3.78, "band_gap_eV": 1.18, "gap_is_direct": true, "least_direct_gap_eV": 1.18, "density_g_per_cm3": 6.73, "volume_Å3_per_atom": 34.85, "magnetic_order": "none", "formation_energy_with_spin_orbit_eV_per_atom": -1.245, "band_gap_with_spin_orbit_eV": 0.16, "least_direct_gap_with_spin_orbit_eV": 0.33, "dimensions_of_bonding": 3, "is_polar": false, "nearest_neighbours_Å": {"Ca–Po": 3.24, "Pb–Po": 3.26}, "neighbours": {"Ca1": "6 Po (1 at 3.24 and 5 at 3.26 Å) [octahedron]", "Ca2": "6 Po (5 at 3.26 and 1 at 3.28 Å) [octahedron]", "Pb": "6 Po (4 at 3.26 and 2 at 3.31 Å) [octahedron]", "Po1": "4 Pb at 3.26 Å and 2 Ca at 3.28 Å", "Po2": "5 Ca at 3.26 Å and 1 Pb at 3.31 Å", "Po3": "6 Ca (1 at 3.24 and 5 at 3.26 Å) [octahedron]"}, "lowest_mixture_of_other_formulas": [{"formula": "CaPo", "space_group": "Fm-3m", "share_of_atoms": 0.8, "formation_energy_eV_per_atom": -1.632, "structure_is_by_analogy": true}, {"formula": "PbPo", "space_group": "Fm-3m", "share_of_atoms": 0.2, "formation_energy_eV_per_atom": -0.334}], "energy_above_that_mixture_meV_per_atom": 8}, "structure": {"cell": {"a": 4.617, "c": 32.703}, "sites": [["Ca", "4e", 0, 0, 0.2008], ["Ca", "4e", 0, 0, 0.3996], ["Pb", "2a", 0, 0, 0], ["Po", "2b", 0, 0, 0.5], ["Po", "4e", 0, 0, 0.1011], ["Po", "4e", 0, 0, 0.2999]], "relaxed_in": "r²SCAN+rVV10", "before_relaxation": {"source": "a guess, made by putting other elements into another crystal's structure, with its cell estimated from like compounds, by learned potentials and a fit to DFT's volumes", "space_group": "I4/mmm", "cell": {"a": 4.647, "c": 32.887}, "sites": [["Ca", "4e", 0, 0, 0.2009], ["Ca", "4e", 0, 0, 0.3997], ["Pb", "2a", 0, 0, 0], ["Po", "2b", 0, 0, 0.5], ["Po", "4e", 0, 0, 0.1019], ["Po", "4e", 0, 0, 0.2998]]}}, "notes_on_the_results": {"notes": ["The formation energy is relative to fcc Ca, fcc Pb and simple cubic Po.", "The relaxed crystal is itself among the listed phases, one built by analogy with a form of Ca₄PbTe₅.", "No moments survive from a start with parallel spins.", "The band gap is direct, at the zone-boundary point k = (0.5, 0, 0.5). Here k is in the reciprocal axes of the conventional cell."]}, "run_times": {"relaxation_and_ground_state": ["The learned potential PET-MAD, first guess at the structure, which DFT may not use (10 atoms): 10 s on 4 vCPUs (Intel Xeon).", "r²SCAN+rVV10 single point, 3 runs (10 atoms): from 23 s (25 k-points) to 60 s (25 k-points, spin-polarised) on 4 vCPUs (Intel Xeon), summing to 2.2 min.", "r²SCAN+rVV10 relaxation (10 atoms, 25 k-points, 11 steps): 2.7 min on 4 vCPUs (Intel Xeon).", "r²SCAN+rVV10 single point with band energies (10 atoms, 25 k-points, bands at 50 k-points): 14 s on 16 vCPUs (Intel Xeon).", "r²SCAN+rVV10 single point with band energies (10 atoms, 25 k-points, bands at 34 k-points): 37 s on 4 vCPUs (Intel Xeon).", "r²SCAN+rVV10+SOC single point with band energies, 2 runs (10 atoms, 25 k-points): 79 s (bands at 7 k-points) and 6.9 min (with a search for the band edges over many further k-points) on 16 vCPUs (Intel Xeon).", "Together these used 2.6 vCPU-hours."]}}